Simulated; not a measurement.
{"formula": "NiIrGe2", "space_group": "Pmn2_1", "property": "orbital make-up of the electronic states", "method": {"name": "r²SCAN, with Löwdin's projections of the states", "program": "our DFT code", "known_error": "In our tests on 61 crystals, our DFT code and VASP agreed within 0.05 eV on a centre and 1 point on a share nine times in ten, but another choice of orbitals often changes a share by 10 to 60% of itself, and typically moves a centre by 0.1 eV, or by 0.3 for an early metal's d and 0.7 for a metal's p."}, "notes": ["Our DFT code projects the states on free atoms' orbitals, made orthogonal by Löwdin's method, and our own script averages over energy, so counts and shares are approximate.", "A shell's centre is the mean energy of the middle 80% of its filled states, over all its element's atoms, and its marks are the means around their 10% and 90% points. Its count includes its share of the bonds, so a formally empty shell has one too.", "Energies are from the Fermi level, and states are counted down to −12 eV, or −17 for Ge 4s and Ge 4p. A shell may have gaps between its marks, so its centre is a mean and needn't be a level. Weight in a distant band can pull a mark far out, and the centre too.", "Densities of states are of both spins, and are converged to about 5%, except beside narrow peaks and in dips. Those at the Fermi level are averaged over about 0.1 eV, so beside a steep edge they take in its tail.", "The rest of the states lies in shells that aren't named, such as most elements' outer s, or in no orbital, as between the atoms. Most metals' empty p shells aren't projected on, so their neighbours' counts and shares take in part of that weight.", "These states are calculated without spin–orbit coupling, which would split Ir 5d."], "values": {"filled_shells": {"Ni 3d": {"electrons_per_atom": 8.9, "centre_eV": -2.22, "lower_mark_eV": -3.9, "upper_mark_eV": -1.2}, "Ir 5d": {"electrons_per_atom": 8.1, "centre_eV": -3.43, "lower_mark_eV": -6.3, "upper_mark_eV": -1.2}, "Ge 4s": {"electrons_per_atom": 1.5, "centre_eV": -9.29, "lower_mark_eV": -11.7, "upper_mark_eV": -3.9}, "Ge 4p": {"electrons_per_atom": 2.8, "centre_eV": -4.17, "lower_mark_eV": -8.1, "upper_mark_eV": -1.2}}, "states_at_the_fermi_level_per_eV_per_atom": 0.16, "mean_states_per_eV_per_atom_in_ranges_from_the_fermi_level": {"−1.5 to 0 eV": 0.64, "−0.3 to 0 eV": 0.17, "0 to 0.3 eV": 0.16, "0 to 1.5 eV": 0.35}, "shares_at_the_fermi_level_percent": {"Ge 4p": 36, "Ir 5d": 30, "Ni 3d": 22, "Ge 4s": 7, "the rest": 6}, "states_at_the_fermi_level_per_eV_per_atom_of_its_element": {"Ni 3d": 0.14, "Ir 5d": 0.19, "Ge 4s": 0.021, "Ge 4p": 0.11}}, "structure": {"cell": {"a": 3.586, "b": 5.337, "c": 6.101}, "sites": [["Ni", "2a", 0, 0.2493, 0], ["Ir", "2a", 0, 0.7464, 0.0992], ["Ge", "2a", 0, 0.0535, 0.3877], ["Ge", "2a", 0, 0.5618, 0.7156]], "relaxed_in": "r²SCAN", "starting_structure": "a calculated one from the Open Quantum Materials Database"}, "ground_state": {"method": "r²SCAN", "program": "our DFT code", "energy_above_hull_meV_per_atom": 0, "magnetic_order": "none"}, "notes_on_the_results": {"notes": ["Within 1.5 eV of the Fermi level the density of states, per eV and atom and averaged over about 0.1 eV, is highest (1.64) at the lower end of that range. Within 1.5 eV of the Fermi level it is lowest (0.16) at the Fermi level."]}, "run_times": {"this_property": ["Our DFT code, r²SCAN single point with density of states (8 atoms, 420 k-points, 2,376-point k-mesh for the density of states): 39 s on 16 vCPUs (AMD EPYC)."]}}